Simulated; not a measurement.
{"formula": "SrLaZnRuO6", "space_group": "Pc", "property": "lattice thermal conductivity", "of": {"temperature_K": 300}, "method": {"name": "the phonons' Boltzmann equation with three-phonon, four-phonon and isotope scattering but none by spins, and wave-like tunnelling between branches, on forces from r²SCAN", "program": "The DFT code, phono3py 4.13 and FourPhonon 1.3, with our own scripts for the force constants", "known_error": "In our test of r²SCAN near 300 K on 44 crystals that are bonded in three dimensions, it lay typically 13% above single crystals' measured values and 50% above polycrystals', and one in ten was off by a factor of 2. None of those was a metal or a magnet, or held hydrogen."}, "notes": ["The crystal is taken as perfectly ordered, and any mixing of its elements on one kind of site, as in a solid solution, would usually lower the conductivity, and greatly if their masses differ widely.", "The conductivity is a mean over directions, for the perfect lattice as it is at 0 K, whether or not that survives to this temperature.", "The force constants were fitted to the forces in 70 randomly displaced supercells, with Born charges found by perturbation theory with PBEsol+U, on the crystal as relaxed in that, with a U of 3.5 eV on Ru.", "The forces are those of the antiferromagnetic state that was calculated, at 0 K. Heat that the spins carry is left out, and so is their scattering of phonons. That scattering would lower the lattice's part, above all where the spins are disordered. In our test at 300 K, MnF₂, MnO and MnTe, and NiO and Fe₂O₃ with a U, came out at 0.7 to 1.4 times their measured conductivities, but Cr₂O₃ at 3.4 times.", "The strongest bonds set the cubic forces' share, which says little of a loosely held atom.", "The carriers' medians are weighted by the heat that each mode carries, and that of the free path needn't be the product of the other two. These medians follow whichever modes still carry the heat, so more scattering can raise them.", "Branches are counted from the lowest at each wavevector.", "The phonons' mesh has 405 wavevectors, and a listed mode's share of the heat is that of all its equivalent wavevectors together. The modes nearest Γ also stand for the longer waves that the mesh misses, so their shares, and those of the lowest frequencies, depend on the mesh.", "Tunnelling between branches is in the conductivity, and is left out of the shares of the heat and of the medians.", "The heat capacity and the diffusivity too are the vibrations' alone.", "Wavevectors q are in the reciprocal axes of the conventional cell.", "The remaining notes are on the crystal's structure and ground state.", "r²SCAN can choose the wrong magnetic order, or give one to a crystal that really has none."], "caution": "The crystal's structure or ground state is in some doubt; see the notes after the results.", "values": {"conductivity_W_per_m_K": 3.0, "conductivity_by_axis_W_per_m_K": {"a": 3.2, "b": 2.6, "c": 3.4}, "principal_conductivities_W_per_m_K": [2.6, 3.0, 3.4], "isotopically_pure_conductivity_W_per_m_K": 3.0, "conductivity_in_100_nm_grains_W_per_m_K": 2.2, "conductivity_by_axis_within_one_100_nm_grain_W_per_m_K": {"a": 2.3, "b": 2.0, "c": 2.4}, "frequency_below_which_heat_is_carried_in_100_nm_grains_cm-1": {"50%": 61, "90%": 218}, "percent_of_heat_by_the_lowest_three_branches_in_100_nm_grains": 65, "lattice_thermal_diffusivity_mm2_per_s": 1.1, "isochoric_heat_capacity_MJ_per_m3_K": 2.73, "heat_carriers": {"median_free_path_nm": 33, "median_speed_km_per_s": 2.9, "median_lifetime_ps": 9.7, "percent_of_heat_capacity_that_carries_half_the_heat": 0.37}, "frequency_below_which_heat_is_carried_cm-1": {"50%": 50, "90%": 175}, "percent_of_heat_by_frequency_cm-1": {"0 to 50": 51, "50 to 100": 29, "100 to 150": 5, "150 to 200": 7, "200 to 250": 2, "250 to 300": 1, "over 300": 5}, "percent_of_heat_by_branch": {"1": 20, "2": 28, "3": 27, "4": 1, "5": 3, "6": 1, "7 to 60": 20}, "modes_that_carry_the_most_heat": [{"branch": 3, "at": "q = (1/9, 0, −1/5)", "equivalent_wavevectors": 2, "frequency_cm-1": 48, "speed_km_per_s": 6.1, "lifetime_ps": 29, "percent_of_heat": 6.3}, {"branch": 3, "at": "q = (1/9, 0, 0)", "equivalent_wavevectors": 2, "frequency_cm-1": 50, "speed_km_per_s": 5.9, "lifetime_ps": 21, "percent_of_heat": 4.5}, {"branch": 2, "at": "q = (0, 1/9, 0)", "equivalent_wavevectors": 2, "frequency_cm-1": 22, "speed_km_per_s": 3.3, "lifetime_ps": 59, "percent_of_heat": 3.5}, {"branch": 3, "at": "q = (1/9, 1/9, −1/5)", "equivalent_wavevectors": 4, "frequency_cm-1": 59, "speed_km_per_s": 5.5, "lifetime_ps": 10, "percent_of_heat": 3.1}, {"branch": 3, "at": "q = (0, 0, 1/5)", "equivalent_wavevectors": 2, "frequency_cm-1": 50, "speed_km_per_s": 5.7, "lifetime_ps": 13, "percent_of_heat": 2.7}, {"branch": 3, "at": "q = (0, 1/9, 1/5)", "equivalent_wavevectors": 4, "frequency_cm-1": 63, "speed_km_per_s": 5.0, "lifetime_ps": 9.9, "percent_of_heat": 2.6}, {"branch": 3, "at": "q = (0, 1/9, 0)", "equivalent_wavevectors": 2, "frequency_cm-1": 36, "speed_km_per_s": 5.1, "lifetime_ps": 18, "percent_of_heat": 2.4}, {"branch": 3, "at": "q = (1/9, 1/9, 0)", "equivalent_wavevectors": 4, "frequency_cm-1": 61, "speed_km_per_s": 5.3, "lifetime_ps": 8.4, "percent_of_heat": 2.4}], "heat_capacity_weighted_anharmonic_linewidth_percent_of_frequency": 3.2, "cubic_forces_at_classical_thermal_displacements_percent_of_harmonic": 16, "four_phonon_percent_of_heat_carrying_phonons_scattering": 8, "tunnelling_percent_of_conductivity": 16}, "structure": {"cell": {"a": 5.588, "b": 5.617, "c": 9.661, "beta": 125.26}, "sites": [["Sr", "2a", 0, 0.2193, 0], ["La", "2a", 0.4882, 0.2883, 0.5012], ["Zn", "2a", 0.7449, 0.2446, 0.2506], ["Ru", "2a", 0.2448, 0.2488, 0.75], ["O", "2a", 0.0073, 0.4623, 0.7838], ["O", "2a", 0.0833, 0.0323, 0.2892], ["O", "2a", 0.42, 0.4791, 0.2128], ["O", "2a", 0.4849, 0.0457, 0.7101], ["O", "2a", 0.5497, 0.2673, 0.9919], ["O", "2a", 0.9237, 0.2389, 0.5072]], "relaxed_in": "r²SCAN", "starting_structure": "a calculated one from the Materials Project"}, "ground_state": {"method": "r²SCAN", "program": "dft", "energy_above_hull_meV_per_atom": 0, "magnetic_order": "antiferromagnetic"}, "notes_on_the_results": {"notes": ["The direction of the lowest principal value lies along b.", "The conductivity would be 7% higher without four-phonon scattering, and unchanged in the relaxation-time approximation.", "Our own correction for the longest sound waves, which phono3py's mesh samples poorly, gives 16% of the conductivity.", "The grains' walls are taken to scatter every phonon. The conductivity in grains includes 0.48 W/(m K) of tunnelling, which was calculated again with the walls' scattering added to the modes' widths. The values by axis within one grain include tunnelling.", "Tunnelling isn't calculated again for the mean values without four-phonon scattering and with one isotope of each element, but is held at 0.48 W/(m K).", "By the fitted force constants, the lowest optical mode at Γ is 86 cm⁻¹, with 43% of its kinetic energy on La, 36% on Sr and 11% on O; and the lowest mode of the waves that double the cell, at q = (0, 0, 1/2), is 63 cm⁻¹, moving the atoms mostly along b, with 40% of its kinetic energy on La, 22% on Sr, 15% on O, 13% on Ru and 10% on Zn. A mode can be low because its atoms are heavy, so these shares needn't show which atom is held most loosely.", "A separate calculation of its harmonic spectrum, by frozen waves, found no imaginary mode at its own wavevectors.", "The remaining notes are on the crystal's structure and ground state.", "Without a U, the gap in r²SCAN of a compound with moments on an open d shell can be several times too narrow.", "The ground state leaves out spin–orbit coupling, which is strong on Ru, and can change or remove the moments, and with them the order and any gap."]}, "run_times": {"this_property": ["Drawing of randomly displaced supercells: 5 s on 4 vCPUs (Intel Xeon).", "r²SCAN single point, 37 runs (spin-polarised): from 26 s (120 atoms, 4 k-points) to 7.9 min (200 atoms, 12 k-points) on 16 vCPUs, summing to 69 min.", "r²SCAN single point, 30 runs (spin-polarised): from 84 s (120 atoms, 4 k-points) to 8.6 min (160 atoms, 4 k-points) on 4 vCPUs, summing to 1.8 h.", "r²SCAN single point, 7 runs (spin-polarised): from 6 s (200 atoms, 4 k-points) to 6 s (160 atoms, 2×2×2 k-mesh) on one H100 GPU, summing to 40 s.", "PBEsol+U single point, 2 runs (40 atoms, spin-polarised): 37 s (16 k-points) and 70 s (75 k-points) on 4 vCPUs.", "PBEsol+U relaxation (40 atoms, 16 k-points, spin-polarised, 5 steps): 71 s on 4 vCPUs (Intel Xeon 6975P-C).", "PBEsol+U single point with band energies, 2 runs (40 atoms, 75 k-points, spin-polarised): 6.4 min (bands at 69 k-points) and 9.6 min (bands at 53 k-points) on 4 vCPUs (Intel Xeon).", "PBEsol+U single point with band energies (40 atoms, 75 k-points, bands at 51 k-points, spin-polarised): 1.8 min on 16 vCPUs (AMD EPYC).", "PBEsol+U DFPT permittivity and Born charges with their ground state (40 atoms, 32 k-points, further k-points of its own for the field's response, spin-polarised): 1.9 min on 16 vCPUs (AMD EPYC).", "phono3py and FourPhonon, phonon Boltzmann transport with three-phonon scattering and randomly sampled four-phonon processes, after a fit of force constants to given forces (20 atoms, 405 three-phonon q-points): 14 min on 16 vCPUs (AMD EPYC).", "Together these used 32 vCPU-hours and 40 s of an H100."]}}